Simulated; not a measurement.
{"formula": "CaTiPd6", "space_group": "P4/mmm", "property": "Bader charges", "method": {"name": "r²SCAN, with Bader's analysis of the density", "program": "our DFT code", "known_error": "In our tests on over 100 crystals, our DFT code's and VASP's mean charges of an element differed by 0.01 e in the median, and by about 0.3 e at most, in perchlorates, where our DFT code's match a calculation with all the electrons."}, "notes": ["Sites are numbered by element in the order of the structure's list, and are given only where an element's atoms differ by 0.05 e or more.", "A Bader charge is not an oxidation state: in a salt it's usually smaller, and in an alloy it also counts how the atoms share the space.", "Our own script averages the atoms' charges, and gives any maximum of the density on a bond between two like atoms of a non-metal or metalloid to those atoms.", "Electrons between the atoms, as in an electride, count as an atom's unless the density has a maximum there."], "values": {"mean_charges_e": {"Ca": 1.32, "Ti": 1.6, "Pd": -0.49}, "charges_of_unlike_sites_e": {"Pd1": -0.54, "Pd2": -0.41, "Pd3": -0.49}, "mean_basin_volumes_Å3": {"Ca": 11.4, "Ti": 9.6, "Pd": 17.7}}, "structure": {"cell": {"a": 4, "c": 7.959}, "sites": [["Ca", "1a", 0, 0, 0], ["Ti", "1b", 0, 0, 0.5], ["Pd", "1c", 0.5, 0.5, 0], ["Pd", "1d", 0.5, 0.5, 0.5], ["Pd", "4i", 0, 0.5, 0.2702]], "relaxed_in": "r²SCAN", "starting_structure": "a calculated one, made by putting other elements into a structure from the Materials Project or the Crystallography Open Database and relaxing it with the learned potential PET-OMat"}, "ground_state": {"method": "r²SCAN", "program": "our DFT code", "energy_above_hull_meV_per_atom": 16, "magnetic_order": "none"}, "run_times": {"this_property": ["Our DFT code, r²SCAN single point with Bader charges (8 atoms, 648 k-points): 17 s on 4 vCPUs (AMD EPYC)."]}}